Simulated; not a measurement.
{"formula": "BaGa2I8", "space_group": "C2/m", "property": "orbital make-up of the electronic states", "method": {"name": "r²SCAN+rVV10, with Löwdin's projections of the states", "program": "our DFT code", "known_error": "In our tests on 61 crystals, our DFT code and VASP agreed within 0.05 eV on a centre and 1 point on a share nine times in ten, but another choice of orbitals often changes a share by 10 to 60% of itself, and typically moves a centre by 0.1 eV, or by 0.3 for an early metal's d and 0.7 for a metal's p."}, "notes": ["Our DFT code projects the states on free atoms' orbitals, made orthogonal by Löwdin's method, and our own script averages over energy, so counts and shares are approximate.", "A shell's centre is the mean energy of the middle 80% of its filled states, over all its element's atoms, and its marks are the means around their 10% and 90% points. Its count includes its share of the bonds, so a formally empty shell has one too.", "Energies are from the valence-band top, and states are counted down to −17 eV. A shell may have gaps between its marks, so its centre is a mean and needn't be a level. Weight in a distant band can pull a mark far out, and the centre too.", "The shares of the highest filled and the lowest empty state are means over any states that are degenerate with them. Those within 0.3 eV can differ, since a flatter band nearby can outweigh that state.", "The rest of the states lies in shells that aren't named, such as most elements' outer s, or in no orbital, as between the atoms. Most metals' empty p shells aren't projected on, so their neighbours' counts and shares take in part of that weight.", "The empty d shell of Ba is projected on for the shares, and not for the counts.", "The d shell of Ba is wide enough to take in part of the neighbours' states, so its weight in the filled states can be too high.", "These states are calculated without spin–orbit coupling, which would split Ba 5p and I 5p.", "The remaining notes are on the crystal's structure and ground state.", "The gap of a halide in r²SCAN+rVV10 is typically 25 to 35% too narrow, by our tests.", "With spin–orbit coupling a gap in r²SCAN+rVV10 is usually too narrow, so it needn't be nearer the real one than the gap without."], "caution": "The crystal's structure or ground state is in some doubt; see the notes after the results.", "values": {"filled_shells": {"Ba 5p": {"electrons_per_atom": 6.0, "centre_eV": -12.76, "lower_mark_eV": -12.9, "upper_mark_eV": -11.9}, "Ga 4s": {"electrons_per_atom": 1.1, "centre_eV": -6.8, "lower_mark_eV": -12.3, "upper_mark_eV": -5.2}, "Ga 4p": {"electrons_per_atom": 1.8, "centre_eV": null, "lower_mark_eV": null, "upper_mark_eV": -1.9}, "I 5p": {"electrons_per_atom": 5.3, "centre_eV": -1.33, "lower_mark_eV": -3.3, "upper_mark_eV": -0.3}}, "shares_within_0.3_eV_of_the_valence_band_top_percent": {"I 5p": 97, "Ba 5d": 1, "Ga 4p": 1, "the rest": 1}, "shares_within_0.3_eV_of_the_conduction_band_bottom_percent": {"I 5p": 39, "Ga 4s": 39, "Ba 5d": 11, "Ga 4p": 1, "the rest": 11}, "shares_of_the_highest_filled_state_percent": {"I 5p": 99, "the rest": 1}, "shares_of_the_lowest_empty_state_percent": {"Ga 4s": 39, "I 5p": 36, "Ba 5d": 14, "Ga 4p": 1, "the rest": 10}}, "structure": {"cell": {"a": 14.534, "b": 8.208, "c": 8.427, "beta": 107.69}, "sites": [["Ba", "2a", 0, 0, 0], ["Ga", "4i", 0.1994, 0, 0.6873], ["I", "4i", 0.1816, 0, 0.3734], ["I", "4i", 0.3827, 0, 0.8155], ["I", "8j", 0.1165, 0.2464, 0.771]], "relaxed_in": "r²SCAN+rVV10", "starting_structure": "a calculated one from the Open Quantum Materials Database"}, "ground_state": {"method": "r²SCAN+rVV10", "program": "our DFT code", "energy_above_hull_meV_per_atom": 38, "magnetic_order": "none"}, "notes_on_the_results": {"notes": ["Part of Ga 4p lies far down, among the s bands, which pull its lower mark down to −11.6 eV, and can pull its centre too, which comes out at −5.07 eV, so neither is given as a value.", "The highest energy at which Ba 5p holds most of the states is −12.70 eV, and the next band begins 0.20 eV above that.", "The remaining notes are on the crystal's structure and ground state.", "The crystal's relaxation moved far from the starting structure.", "The crystal lies 38 meV per atom above another structure of this formula, one built by analogy with a form of BaAl₂Cl₈, in space group P2/c."]}, "run_times": {"this_property": ["Our DFT code, r²SCAN+rVV10 single point with density of states, 2 runs (11 atoms, 48 k-points, 448-point k-mesh for the density of states): 59 s to 1.9 min each on 16 vCPUs (Intel Xeon).", "Of these, the runs added for the analysis of the shells (methods run: r²SCAN+rVV10) used 16 vCPU-minutes.", "Of these, the runs added for the analysis of the band edges (methods run: r²SCAN+rVV10) used 30 vCPU-minutes.", "A calculation may also rest on runs that weren't added for it."]}}